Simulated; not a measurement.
{"formula": "PrGdAg2O4", "space_group": "P-3m1", "property": "refractive index and optical absorption", "method": {"name": "r²SCAN by independent particles, moved to HSE06's gap, without excitons, local fields, phonons or spin–orbit coupling", "program": "our DFT code", "known_error": "We have no test on magnets or with 4f electrons held in the core, and in our tests on 54 other crystals with direct gaps over 1.2 eV, it missed the refractive index measured below the gap by 3% on average."}, "notes": ["In a magnet one shift for all transitions is crude, and those within an ion's own shell, which colour many such crystals, are missing. The 4f electrons of Pr are held in the core, so every transition from or to them is missing, and the real crystal can absorb light below these onsets. r²SCAN misplaces the f levels of Gd, so the transitions from or to them are unreliable.", "Spin–orbit coupling, which is left out, may lower the onsets.", "The onsets share the error of HSE06's gap. In our tests on 80 compounds of Cu or Ag, HSE06 missed the measured gap by 0.35 eV on average, and was usually too narrow.", "The remaining notes are on the crystal's structure and ground state.", "Pr is calculated as trivalent, with its 4f electrons held in the core, so their moment and levels are left out. Its PAW file is pslibrary's, regenerated with an added f projector that was set by agreement with VASP.", "Pr's filled 4f level can really lie above the anions' bands, and narrow the gap greatly.", "The gap in r²SCAN is usually too narrow, unless a real 4f level lies inside it.", "r²SCAN can choose the wrong magnetic order, or give one to a crystal that really has none."], "structure": {"cell": {"a": 3.671, "c": 12.418}, "sites": [["Ag", "2d", "1/3", "2/3", 0.2543], ["Pr", "1a", 0, 0, 0], ["Gd", "1b", 0, 0, 0.5], ["O", "2d", "1/3", "2/3", 0.0895], ["O", "2d", "1/3", "2/3", 0.4192]], "relaxed_in": "r²SCAN", "starting_structure": "a calculated one from the Open Quantum Materials Database"}, "values": {"refractive_index_at_long_wavelengths": 2.09, "electronic_permittivity": 4.35, "refractive_index_at_589_nm": 2.16, "refractive_index_at_589_nm_by_polarisation": {"across c": 2.19, "along c": 2.1}, "birefringence_at_long_wavelengths": 0.07, "birefringence_at_589_nm": 0.091, "abbe_number": 19, "onset_of_direct_absorption_at_1_per_μm_eV": 4.39, "onset_above_band_gap_eV": 0.5, "onset_of_direct_absorption_at_10_per_μm_eV": 4.46, "direct_absorption_at_589_nm_per_μm": 0, "efficiency_of_an_ideal_solar_cell_0.5_μm_thick_by_direct_absorption_percent": 0.0}, "ground_state": {"method": "r²SCAN", "program": "our DFT code", "energy_above_hull_meV_per_atom": 29, "magnetic_order_without_the_4f_moments_of_Pr": "antiferromagnetic"}, "notes_on_the_results": {"notes": ["Every transition is moved up by 0.95 eV, which makes the least direct gap 3.92 eV, as in HSE06. The band gap in HSE06 is 3.89 eV, and without phonons nothing is absorbed between the two.", "The transition across r²SCAN's least direct gap is forbidden or nearly so: its Kane energy 2|p|²/m is under 0.01 eV. The first transition at that point whose mean Kane energy is 1 eV or more lies 0.49 eV higher.", "Direct absorption that is under 1 per μm, but can still matter in a thick piece, begins at the least direct gap of 3.92 eV.", "Some polarisation reaches 1 per μm at 4.38 eV, and at 4.55 eV all of them do, a spread of 0.17 eV. By axis, it is first reached at 4.39 eV across c and 4.55 eV along c.", "Up to 11 eV, the mean ε₂, smoothed by 0.1 eV, has peaks of 9.1 at 5.0 eV, 4.6 at 6.6 eV and 3.7 at 8.9 eV."]}, "run_times": {"this_property": ["Our DFT code, HSE06 single point with band energies (32 atoms, 18 k-points, bands at 6 k-points, spin-polarised): 21 min on 32 vCPUs (Intel Xeon).", "Our DFT code, r²SCAN single point with independent-particle optics (32 atoms, 144 k-points, 364 bands, k·p interpolation between the k-points, spin-polarised): 10 min on 16 vCPUs (Intel Xeon).", "Our DFT code, r²SCAN single point with independent-particle optics (32 atoms, 144 k-points, 1 k-point for the optics, 124 empty bands, spin-polarised): 72 s on 16 vCPUs (AMD EPYC).", "Together these used 14 vCPU-hours."]}}